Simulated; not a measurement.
{"formula": "LuBiO3", "space_group": "R-3", "property": "refractive index and optical absorption", "method": {"name": "r²SCAN by independent particles, moved to HSE06's gap, without excitons, local fields, phonons or spin–orbit coupling", "program": "dft", "known_error": "In our tests on 54 crystals with direct gaps over 1.2 eV, it missed the refractive index measured below the gap by 3% on average, while Abbe numbers were about a quarter too high, and absorption near the edge was often only half the measured."}, "notes": ["If p, d or f levels of Bi form a band edge, spin–orbit coupling mixes them, which can shrink the spread between polarisations.", "r²SCAN puts lutetium's filled 4f level too high, so it may form the valence top here or mix into it, where a real crystal's doesn't.", "The onsets share the error of HSE06's gap. In our tests on 56 compounds of Tl, Pb or Bi, HSE06 without spin–orbit coupling missed the measured gap by 0.5 eV on average, and was usually too wide.", "Coordinates of k are in the reciprocal axes of the conventional cell.", "The remaining notes are on the crystal's structure and ground state.", "With spin–orbit coupling a gap in r²SCAN is usually too narrow, so it needn't be nearer the real one than the gap without."], "caution": "Some of these results are doubtful; see the notes after them.", "structure": {"cell": {"a": 5.924, "c": 14.685}, "sites": [["Lu", "6c", 0, 0, 0.1412], ["Bi", "6c", 0, 0, 0.359], ["O", "18f", 0.0459, 0.2942, 0.7478]], "relaxed_in": "r²SCAN", "starting_structure": "a calculated one from the Materials Project"}, "values": {"refractive_index_at_long_wavelengths": 2.23, "electronic_permittivity": 4.99, "refractive_index_at_589_nm": 2.31, "refractive_index_at_589_nm_by_polarisation": {"across c": 2.32, "along c": 2.29}, "birefringence_at_long_wavelengths": 0.024, "birefringence_at_589_nm": 0.023, "abbe_number": 23, "onset_of_direct_absorption_at_1_per_μm_eV": 3.72, "onset_above_band_gap_eV": 0.03, "onset_of_direct_absorption_at_10_per_μm_eV": 4.56, "direct_absorption_at_589_nm_per_μm": 0, "efficiency_of_an_ideal_solar_cell_0.5_μm_thick_by_direct_absorption_percent": 0.4}, "ground_state": {"method": "r²SCAN", "program": "dft", "energy_above_hull_meV_per_atom": 69, "magnetic_order": "none"}, "notes_on_the_results": {"notes": ["Every transition is moved up by 0.70 eV, which makes the least direct gap 3.70 eV, as in HSE06. That is also its band gap.", "The transition across r²SCAN's least direct gap, at the zone-boundary point k = (0, 0, 1.5), is allowed: its Kane energy 2|p|²/m is 1.13 eV, as a mean over polarisations (0.00 across c and 3.4 along c).", "Some polarisation reaches 1 per μm at 3.70 eV, and at 4.33 eV all of them do, a spread of 0.63 eV. By axis, it is first reached at 4.33 eV across c and 3.70 eV along c.", "Up to 11 eV, the mean ε₂, smoothed by 0.1 eV, has a peak of 7.7 at 6.1 eV.", "Spin–orbit coupling, which is left out, narrows the least direct gap by 0.25 eV, and may move the onsets by as much.", "The remaining notes are on the crystal's structure and ground state.", "Another structure of this formula, one built by analogy in space group C2/c, lies 38 meV per atom below the crystal.", "Without spin–orbit coupling, a wide gap in r²SCAN of an oxide of Bi is typically within about 10% of the measured edge of absorption."]}, "run_times": {"this_property": ["HSE06 single point with band energies (10 atoms, 4×4×4 k-mesh, bands at 1 k-point): 18 s on 16 vCPUs (AMD EPYC).", "r²SCAN single point with independent-particle optics, 2 runs (10 atoms, 5×5×5 k-mesh): 10 s (1 k-point for the optics, 27 empty bands) and 5.0 min (42 empty bands, k·p interpolation between the k-points) on 4 vCPUs (AMD EPYC).", "Together these used 25 vCPU-minutes."]}}